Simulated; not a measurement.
{"formula": "ScNiPt2", "space_group": "I4/mmm", "property": "magnetic ground state among collinear orders", "method": {"name": "r²SCAN", "program": "dft", "known_error": "On metals of V to Ni other than oxides and halides in our tests, it told rightly whether a magnet has a net moment or is an antiferromagnet in 82 of 96, made strong magnets' net moments 14% too large on average, and gave moments to 13 of 22 that have no magnetic order. Its competing phases and elements may have used any of our builds. Put on one zero, their energies agreed within 0.13 meV per atom in nine of ten, but about one magnetic run in fifty ended in another state."}, "notes": ["The moments are spins alone, and a site's is that within a sphere whose radius is about 0.4 of its atom's shortest bond.", "The values with spin–orbit coupling rest on a further run, with no atom moved and the spins started along c. All the others leave it out.", "Moments that are too large can reverse the polarisation's sign, as they do in iron.", "In our tests r²SCAN made most magnetic metals' net moments too large, a few by over half. A weak moment can be several times too large, and even a large one may not be real."], "caution": "Some of these results are doubtful; see the notes after them.", "structure": {"cell": {"a": 3.963, "c": 7.658}, "sites": [["Sc", "2a", 0, 0, 0], ["Ni", "2b", 0, 0, 0.5], ["Pt", "4d", 0, 0.5, 0.25]], "relaxed_in": "r²SCAN", "starting_structure": "a calculated one from the Alexandria database"}, "values": {"magnetic_order": "ferromagnetic", "kind_of_order_is_decided_in_this_method": false, "net_moment_μB_per_formula_unit": 0.77, "magnetisation_T": 0.15, "site_moments_μB": {"Sc": -0.04, "Ni": 0.74, "Pt": 0.09}, "spin_polarisation_at_fermi_level_percent": -53, "with_spin_orbit": {"sizes_of_spin_moments_μB": {"Ni": 0.74}, "net_spin_moment_μB_per_formula_unit": 0.78}, "without_it_on_the_same_k_points": {"sizes_of_spin_moments_μB": {"Ni": 0.74}, "net_spin_moment_μB_per_formula_unit": 0.76}, "list_of_orders": [{"order": "spins opposed in all of the Ni–Ni pairs at 3.96 Å and half at 4.74 Å", "energy_meV_per_magnetic_atom": -13.1}, {"order": "parallel spins", "energy_meV_per_magnetic_atom": 0}, {"order": "spins opposed in half of the Ni–Ni pairs at 3.96 Å and half at 4.74 Å", "energy_meV_per_magnetic_atom": 7.3}, {"order": "spins opposed in half of the Ni–Ni pairs at 3.96 Å and 3/4 at 4.74 Å", "energy_meV_per_magnetic_atom": 17.2}]}, "ground_state": {"method": "r²SCAN", "program": "dft", "energy_above_hull_meV_per_atom": 108}, "notes_on_the_results": {"notes": ["By their coarse meshes of k-points, the list's energies can be several meV off.", "The polarisation is averaged over about 0.1 eV, and is negative since it favours the minority spin.", "The crystal lies 108 meV per atom above another structure of this formula, one from OQMD in space group P4/mmm.", "The magnetic order is undecided, since the lowest states are too close to rank with confidence. One of them has opposed spins and no net moment, and the values are for another.", "This is the lowest state found from six collinear starts. The list's distances and energies, per Ni, are from rougher runs with fewer k-points, on the structure to which parallel spins first relaxed. With the two compared states relaxed and with the full k-points, the best other state lies 1.8 meV per Ni higher. The list leaves out further states, from +33 up.", "Parallel spins gain 13.9 meV per Ni by a distortion that changes the crystal's symmetry, to which an opposed order led, and the comparison allows for that."]}}